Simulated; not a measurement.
{"subject": "A step of wet etching: the Si–H bond of Si(OSiH₃)₂(SiH₃)–H, attacked in water by peracetic acid with HF, as an oxidant, with 3 further water molecules", "context": "The cluster is a free molecule that stands for one site of silicon's native oxide, with no lattice to hold it. The etchant is met in mixtures of HF, H₂O₂ and acetic acid. Clusters and etchants are crossed systematically, so this needn't be a workable etch, and one step's rate isn't a film's etch rate.", "cluster_smiles": "[SiH3]O[Si:1]([SiH3])(O[SiH3])[H:2]", "etchant_smiles": "[OH:3][O:4]C(C)=O.F", "numbered_atoms": "1 is the centre, 2 leaves it, and 3 or an atom like it attacks, and parts from 4. Protons on N, O, S and halogens are free to move, so the names are of the starting forms.", "total_charge": 0, "method": {"search": "A learned potential (OrbMol-v2), with a correction for the solvent that we fitted to DFT, searched at random for the complexes, intermediates and saddles, with protons passing directly or by way of the other molecules. It kept only paths on which the named etchant breaks the named bond, though a water may bind the centre too, and which leave the cluster's other bonds whole. So an attack by another of the molecules, on another bond or on a capping group may be faster. Most of that search ran on a quicker network that we taught to copy the potential, which then refined the lowest. All structures are closed shells, so no path by way of radicals, or of the solid's own electrons and holes, was searched.", "structures_and_vibrations": "B3LYP-D4 in PySCF, in a C-PCM continuum of water with SMD's radii (but at least 2 Å for metals), then converged the lowest candidates, followed each saddle downhill to both its ends by relaxations in short steps, and gave the vibrations, by differences of its forces. Its basis is def2-SVP on H to F, and def2-TZVP on heavier atoms without the main groups' f functions, with diffuse functions on N, chalcogens and halogens. Every structure, vibration and energy here is from DFT or beyond. ", "energies": "Final energies are single points by PySCF, in the def2-TZVPD basis with density fitting, in SMD's continuum of water at 25 °C, with SMD18's radii for Br and I and at least 2 Å for each metal. Elements past Kr have def2's scalar-relativistic core potentials, and there is no other relativity, no spin–orbit coupling and no counterpoise correction. The second continuum is C-PCM, with 1.2 times the van der Waals radii (1.32 Å for H, and at least 2.4 Å for metals) and no surface tensions. The values in a vacuum are on the same structures. There most ions with two or more negative charges don't bind their last electrons, which only the basis holds in. CCSD(T) is a composite estimate of its basis limit in a vacuum, with ωB97M-V's solvation energy added: Hartree–Fock in quadruple zeta, MP2's correlation extrapolated from triple and quadruple zeta (both by PySCF), and Psi4's DLPNO-CCSD(T) less its local MP2 in triple zeta, with its normal cut-offs, but for a tight one on pairs and looser ones on triples. The bases are jun-cc-pV(n+d)Z for H, B to F and Al to Cl, cc-pwCVnZ for the d block, and aug-cc-pwCVnZ less its highest diffuse shell for the heavier p block, with core potentials from Cu on. The d block's outer cores and the heavier p block's d shells are correlated, and other cores are frozen. On 14 small reactions of ours, the local approximation was 0.014 eV (0.6% of their mean size) from canonical CCSD(T) on average, and at most 0.04 eV (3%), and bound every complex a little too weakly.", "charges_and_bond_orders": "Charges, Wiberg's bond orders (both in intrinsic atomic orbitals) and frontier levels are ωB97M-V's in SMD. Atoms are numbered by their lines in that point's own structure, and angles are in degrees.", "free_energies": "A free energy adds to each method's energy the zero-point and thermal terms of a rigid rotor and harmonic oscillator, with Grimme's free-rotor entropy for soft modes, at 1 mol/L. Each state is the lowest arrangement that was found for it, with no symmetry number or entropy of conformers, so values are for one bond. Changes of conformer and of hydrogen bonds, the moves of protons away from an intermediate's centre or within the reactants' and products' complexes, and a metal's uptake of water are all taken to be fast.", "barriers_and_rates": "The barrier is the largest rise in free energy along the path, from the separate reactants, their complex, or any intermediate that is reached before that rise's top. B3LYP-D4, with estimated thermal terms, judges which minima off the path are so reached. But where such a minimum seemed deep enough to raise the barrier, and its way in lay within about 30 kJ/mol of that top, ωB97M-V at 25 °C settles it for all methods. Every method's barrier is along the path that is lowest by ωB97M-V, which needn't be its own lowest. Rates are Eyring's, with no tunnelling or recrossing. The continuum is that of pure water at 25 °C at every temperature, which is a rough stand-in for a hot or concentrated bath, and its own entropy is counted in the energy. Bringing molecules together costs a gas's entropy here, so a barrier from the separate reactants probably grows too fast with temperature, by roughly 15 kJ/mol in 100 K, and these rates give no reliable activation energy."}, "known_errors": "These calculations missed their check against measurements, in every method. On 31 measured rates of molecules in water, ωB97M-V's barriers are 13 kJ/mol (17%) off on average, which is over a hundredfold in rate. It orders 49 of 53 clearly different pairs of molecules' rates rightly, but its differences are about as far off as the measured ones are large. Against 19 etch rates of Si, Ge and their compounds, each taken as one site's barrier, it's 27 kJ/mol (30%) off, and orders only 16 of 21 clear pairs rightly, so it doesn't predict selectivities. Its 22 activation energies are 30 kJ/mol (51%) too low on average. No molecule tested an oxidation, fluoride's attack on Si, or any bond of Si or Ge but Si–O, and nothing tested HfO₂, ZrO₂, a low-k film or any III–V compound but AlN. For Si–Si and Si–H bonds, ωB97M-V's barriers are 4 kJ/mol (5%) off on average against five etch rates of silicon, in baths with no oxidant. In our oxidations by peroxides, ωB97M-V is on average 14 kJ/mol (about 12% of the barrier) above CCSD(T) at 100 highest saddles whose O–O is over 1.7 Å, by up to 49, but on average level with it at 292 shorter ones. So a barrier with a long O–O is probably too high, and its choice between two mechanisms with unlike O–O lengths is unreliable. The products' complex is the lowest oxidised form that was found, which may lie further steps beyond the last saddle. In our own tests, three new searches in place of the one, with an earlier and less thorough way of following them up, moved 102 barriers by 4 kJ/mol (6%) on average, 13 of them by over 10, and by at most 26. Converging and vibrating the structures again in a triple-zeta basis on every atom moved 21 smaller cases' barriers by 1.2 kJ/mol (1.4%) on average, and by at most 4. The forces leave out the grid's response. Adding it, on a finer grid, moved 34 structures' free energies by 0.3 kJ/mol on average (0.4% of a typical barrier), and by at most 3.", "separate_reactants": {"about": "The zero of every level is the cluster alone at 1 mol/L, and the etchant together with its waters at 1 mol/L, each in the continuum. That leaves out the coming together of C₂H₄O₃ and HF from a dilute bath, whose free energy is +7 kJ/mol by ωB97M-V at 1 mol/L, from three waters round each.", "cluster": {"centre": "Si3", "centre's_charge": 1.24, "centre's_neighbours": [{"atoms": "Si3–H10", "group": "H, which leaves", "length_ang": 1.479, "bond_order": 0.88, "charge": -0.18}, {"atoms": "Si3–O2", "group": "O(Si)", "length_ang": 1.641, "bond_order": 0.73, "charge": -1.01, "hydrogen_bonds_accepted": 0, "angle_from_the_leaving_atom": 107}, {"atoms": "Si3–Si4", "group": "SiH₃", "length_ang": 2.351, "bond_order": 0.93, "charge": 0.31, "angle_from_the_leaving_atom": 114}, {"atoms": "Si3–O5", "group": "O(Si)", "length_ang": 1.641, "bond_order": 0.73, "charge": -1.01, "hydrogen_bonds_accepted": 0, "angle_from_the_leaving_atom": 107}], "highest_filled_eV": -9.711, "lowest_empty_eV": 0.897}, "etchant_with_its_waters": {"molecules": "C₂H₄O₃ + HF + 3 H₂O", "highest_filled_eV": -11.069}}, "mechanism": "oxidation in several steps", "lowest_path_found": [{"point": "the reactants' complex", "molecules": "Si₄H₁₀O₂ + C₂H₄O₃ + HF + 3 H₂O", "free_energy_at_25_C_kJ_per_mol": {"ωB97M-V": 27.6, "PBE0-D3(BJ)": 24.5, "r²SCAN-D4": 30.0, "LC-ωPBE-D3(BJ)": 23.3, "ωB97M-V in C-PCM": 36.8}, "energy_without_thermal_terms_by_ωB97M-V_kJ_per_mol": -30.2, "centre": "Si3", "centre's_charge": 1.21, "centre's_neighbours": [{"atoms": "Si3–H7", "group": "H, which leaves", "length_ang": 1.478, "bond_order": 0.87, "charge": -0.18}, {"atoms": "Si3–O2", "group": "O(Si)", "length_ang": 1.656, "bond_order": 0.7, "charge": -1.0, "hydrogen_bonds_accepted": 1, "angle_from_the_leaving_atom": 107}, {"atoms": "Si3–Si4", "group": "SiH₃", "length_ang": 2.342, "bond_order": 0.94, "charge": 0.35, "angle_from_the_leaving_atom": 114}, {"atoms": "Si3–O5", "group": "O(Si)", "length_ang": 1.637, "bond_order": 0.75, "charge": -1.0, "hydrogen_bonds_accepted": 0, "angle_from_the_leaving_atom": 109}], "imaginary_modes_counted_as_real_per_cm": ["12i"]}, {"point": "saddle 1", "what": "Between the two ends of its descents, Si3–O8 forms and H35 moves from O8 to O14.", "unstable_mode_per_cm": "366i", "that_mode_mostly_changes": ["O8–H35", "O14–H35"], "free_energy_at_25_C_kJ_per_mol": {"ωB97M-V": 66.4, "PBE0-D3(BJ)": 64.6, "r²SCAN-D4": 57.9, "LC-ωPBE-D3(BJ)": 67.4, "ωB97M-V in C-PCM": 73.7}, "energy_without_thermal_terms_by_ωB97M-V_kJ_per_mol": 6.4, "centre": "Si3", "centre's_charge": 1.19, "centre's_neighbours": [{"atoms": "Si3–H7", "group": "H, which leaves", "length_ang": 1.483, "bond_order": 0.85, "charge": -0.19}, {"atoms": "Si3–O2", "group": "O(Si)", "length_ang": 1.69, "bond_order": 0.66, "charge": -0.99, "hydrogen_bonds_accepted": 1, "angle_from_the_leaving_atom": 114}, {"atoms": "Si3–Si4", "group": "SiH₃", "length_ang": 2.35, "bond_order": 0.93, "charge": 0.34, "angle_from_the_leaving_atom": 125}, {"atoms": "Si3–O5", "group": "O(Si)", "length_ang": 1.707, "bond_order": 0.6, "charge": -1.03, "hydrogen_bonds_accepted": 0, "angle_from_the_leaving_atom": 99}, {"atoms": "Si3–O8", "group": "O(O)", "length_ang": 2.15, "bond_order": 0.27, "charge": -0.44, "hydrogen_bonds_accepted": 1, "angle_from_the_leaving_atom": 74}], "other_changing_bonds": [{"atoms": "O8–H35", "length_ang": 1.261, "bond_order": 0.37}, {"atoms": "O14–H35", "length_ang": 1.162, "bond_order": 0.47}], "other_imaginary_modes_counted_as_real_per_cm": ["22i"]}, {"point": "intermediate 1", "what": "an adduct", "molecules": "Si₄C₂H₁₃O₅⁻ + HF + H₃O⁺ + 2 H₂O", "free_energy_at_25_C_kJ_per_mol": {"ωB97M-V": 64.9, "PBE0-D3(BJ)": 62.3, "r²SCAN-D4": 54.6, "LC-ωPBE-D3(BJ)": 66.2, "ωB97M-V in C-PCM": 74.6}, "energy_without_thermal_terms_by_ωB97M-V_kJ_per_mol": -0.1, "centre": "Si3", "centre's_charge": 1.21, "centre's_neighbours": [{"atoms": "Si3–H7", "group": "H, which leaves", "length_ang": 1.491, "bond_order": 0.83, "charge": -0.2}, {"atoms": "Si3–O2", "group": "O(Si)", "length_ang": 1.704, "bond_order": 0.64, "charge": -0.99, "hydrogen_bonds_accepted": 1, "angle_from_the_leaving_atom": 117}, {"atoms": "Si3–Si4", "group": "SiH₃", "length_ang": 2.35, "bond_order": 0.91, "charge": 0.3, "angle_from_the_leaving_atom": 126}, {"atoms": "Si3–O5", "group": "O(Si)", "length_ang": 1.745, "bond_order": 0.54, "charge": -1.03, "hydrogen_bonds_accepted": 0, "angle_from_the_leaving_atom": 95}, {"atoms": "Si3–O8", "group": "O(O)", "length_ang": 1.921, "bond_order": 0.4, "charge": -0.48, "hydrogen_bonds_accepted": 1, "angle_from_the_leaving_atom": 78}]}, {"point": "saddle 2", "what": "Between the two ends of its descents, H7–O8 forms, Si3–H7 breaks, O8–O9 breaks, H33 moves from O15 to O14 and H34 moves from O14 to O12.", "unstable_mode_per_cm": "487i", "that_mode_mostly_changes": ["H7–O8", "O8–O9"], "free_energy_at_25_C_kJ_per_mol": {"ωB97M-V": 105.0, "PBE0-D3(BJ)": 87.6, "r²SCAN-D4": 56.8, "LC-ωPBE-D3(BJ)": 116.6, "ωB97M-V in C-PCM": 112.6}, "energy_without_thermal_terms_by_ωB97M-V_kJ_per_mol": 39.5, "centre": "Si3", "centre's_charge": 1.27, "centre's_neighbours": [{"atoms": "Si3–H7", "group": "H, which leaves", "length_ang": 1.585, "bond_order": 0.59, "charge": -0.21}, {"atoms": "Si3–O2", "group": "O(Si)", "length_ang": 1.673, "bond_order": 0.67, "charge": -1.01, "hydrogen_bonds_accepted": 0, "angle_from_the_leaving_atom": 95}, {"atoms": "Si3–Si4", "group": "SiH₃", "length_ang": 2.354, "bond_order": 0.89, "charge": 0.3, "angle_from_the_leaving_atom": 92}, {"atoms": "Si3–O5", "group": "O(Si)", "length_ang": 1.741, "bond_order": 0.54, "charge": -0.99, "hydrogen_bonds_accepted": 1, "angle_from_the_leaving_atom": 162}, {"atoms": "Si3–O8", "group": "O(O)", "length_ang": 1.737, "bond_order": 0.61, "charge": -0.51, "hydrogen_bonds_accepted": 1, "angle_from_the_leaving_atom": 67}], "other_changing_bonds": [{"atoms": "H7–O8", "length_ang": 1.84, "bond_order": 0.14}, {"atoms": "O8–O9", "length_ang": 1.614, "bond_order": 0.76}, {"atoms": "O14–H33", "length_ang": 1.471, "bond_order": 0.22}, {"atoms": "O15–H33", "length_ang": 1.049, "bond_order": 0.61}]}, {"point": "the products' complex", "molecules": "Si₄H₁₀O₃ + C₂H₄O₂ + HF + 3 H₂O", "free_energy_at_25_C_kJ_per_mol": {"ωB97M-V": -437.8, "PBE0-D3(BJ)": -435.5, "r²SCAN-D4": -432.1, "LC-ωPBE-D3(BJ)": -442.8, "ωB97M-V in C-PCM": -434.8}, "energy_without_thermal_terms_by_ωB97M-V_kJ_per_mol": -507.1, "centre": "Si3", "centre's_charge": 1.53, "centre's_neighbours": [{"atoms": "Si3–H7", "group": "H(O), which leaves", "length_ang": 2.296, "bond_order": 0, "charge": 0.39}, {"atoms": "Si3–O2", "group": "O(Si)", "length_ang": 1.635, "bond_order": 0.71, "charge": -1.01, "hydrogen_bonds_accepted": 0}, {"atoms": "Si3–Si4", "group": "SiH₃", "length_ang": 2.337, "bond_order": 0.91, "charge": 0.32}, {"atoms": "Si3–O5", "group": "O(Si)", "length_ang": 1.632, "bond_order": 0.74, "charge": -1.01, "hydrogen_bonds_accepted": 0}, {"atoms": "Si3–O8", "group": "OH", "length_ang": 1.644, "bond_order": 0.75, "charge": -0.9, "hydrogen_bonds_accepted": 1}]}], "barrier": {"at_25_C_kJ_per_mol": {"ωB97M-V": 105.0, "PBE0-D3(BJ)": 87.6, "r²SCAN-D4": 57.9, "LC-ωPBE-D3(BJ)": 116.6, "ωB97M-V in C-PCM": 112.6}, "range_over_the_methods_kJ_per_mol": 58.7, "that_range_as_percent_of_ωB97M-V's_barrier": 56, "by_ωB97M-V_it_runs": "from the separate reactants to saddle 2", "its_parts_by_ωB97M-V_kJ_per_mol": {"energy_in_a_vacuum": 36.3, "the_continuum": 3.2, "zero_point_energy": 2.3, "thermal_enthalpy": -3.7, "minus_T_times_entropy": 66.9}, "the_same_rise_by_the_structures'_B3LYP-D4_kJ_per_mol": 88.1}, "rates": [{"celsius": 25, "barrier_by_ωB97M-V_kJ_per_mol": 105.0, "log10_of_the_rate_per_second_with_1_mol_per_L_of_etchant_with_its_parts_together": {"ωB97M-V": -5.6, "PBE0-D3(BJ)": -2.6, "r²SCAN-D4": 2.7, "LC-ωPBE-D3(BJ)": -7.6, "ωB97M-V in C-PCM": -6.9}}, {"celsius": 80, "barrier_by_ωB97M-V_kJ_per_mol": 117.3, "log10_of_the_rate_per_second_with_1_mol_per_L_of_etchant_with_its_parts_together": {"ωB97M-V": -4.5, "PBE0-D3(BJ)": -1.9, "r²SCAN-D4": 2.6, "LC-ωPBE-D3(BJ)": -6.2, "ωB97M-V in C-PCM": -5.6}}], "net_reaction": {"about": "That bond's reaction with the neutral reagent, between separate molecules in the continuum with no explicit water, each at 1 mol/L but for water, which is pure. The path's own products may differ from these, as by taking up water. Against eight measured equilibria, ωB97M-V's net reactions are 28 kJ/mol (109%) too favourable for the four in which HF replaces a borate's OH, and 6 (47%) off on average for the rest.", "smiles": "CC(=O)OO + [SiH3]O[SiH]([SiH3])O[SiH3] >> CC(=O)O + O[Si]([SiH3])(O[SiH3])O[SiH3]", "free_energy_at_25_C_kJ_per_mol": {"ωB97M-V": -452.6, "PBE0-D3(BJ)": -442.9, "r²SCAN-D4": -440.7, "LC-ωPBE-D3(BJ)": -453.3, "CCSD(T)": -461.1, "ωB97M-V in C-PCM": -447.9}, "energy_without_thermal_terms_by_ωB97M-V_kJ_per_mol": -462.7}, "other_saddles_or_held_points": {"about": "These are the structures' own B3LYP-D4 energies, with no thermal terms, above the reactants' complex. None is on the paths above.", "list": [{"between": ["the reactants' complex", "the products' complex"], "is_a_saddle": true, "energy_kJ_per_mol": 82.5, "changing_bonds_ang": ["Si–H 1.57", "Si–O 2.91", "H–O 1.45", "O–O 1.75", "F–H 1.10", "O–H 1.26"]}]}, "starts_in_the_search": 7713, "series": ["Si–H, with SiH₃ or OSiH₃ on the centre, in which what changes is the number of OSiH₃ groups on the centre", "Si(OSiH₃)₂(SiH₃)–H with each etchant"], "structures_ang": {"the separate cluster": ["Si -0.130 -2.521 0.706", "O -0.187 -1.541 -0.617", "Si -0.222 -0.019 -1.230", "Si -2.047 1.151 -0.322", "O 1.175 0.759 -0.861", "Si 2.127 1.476 0.278", "H 1.213 -2.439 1.330", "H -1.158 -2.097 1.688", "H -0.397 -3.907 0.261", "H -0.267 -0.149 -2.703", "H -3.322 0.463 -0.657", "H -2.097 2.537 -0.858", "H -1.918 1.218 1.158", "H 3.106 2.340 -0.419", "H 1.288 2.294 1.187", "H 2.836 0.436 1.060"], "the reactants' complex": ["Si 2.706 0.683 -1.460", "O 1.117 0.230 -1.285", "Si 0.242 -1.127 -0.914", "Si -0.731 -1.956 -2.876", "O 1.266 -2.244 -0.293", "Si 1.948 -2.984 1.013", "H -0.737 -0.732 0.121", "O 0.174 3.680 0.547", "O 0.983 2.638 1.101", "C 0.284 1.747 1.833", "C 1.194 0.745 2.471", "O -0.926 1.794 1.951", "F -3.771 -0.543 0.572", "O -2.398 -0.402 2.558", "O -3.078 1.178 -1.481", "O -0.660 2.454 -1.580", "H 3.441 0.445 -0.197", "H 3.327 -0.101 -2.553", "H 2.708 2.123 -1.797", "H 0.328 -2.282 -3.867", "H -1.516 -3.185 -2.586", "H -1.641 -0.935 -3.461", "H 3.243 -2.334 1.321", "H 1.040 -2.872 2.181", "H 2.166 -4.409 0.675", "H -0.196 3.238 -0.297", "H 1.441 1.112 3.481", "H 2.125 0.620 1.905", "H 0.661 -0.209 2.568", "H -1.545 2.020 -1.487", "H -1.808 0.383 2.430", "H -3.185 -0.500 1.406", "H -3.091 0.619 -2.273", "H -1.803 -1.166 2.617", "H -0.030 1.707 -1.603", "H -3.279 0.566 -0.742"], "saddle 1": ["Si 0.673 -3.227 1.058", "O 0.253 -1.713 0.499", "Si -1.240 -0.944 0.691", "Si -2.451 -0.617 -1.296", "O -2.084 -2.306 1.279", "Si -3.013 -2.841 2.513", "H -1.331 -0.083 1.895", "O -0.247 0.895 0.186", "O 0.150 1.021 -1.186", "C 0.016 2.268 -1.683", "C 0.338 2.281 -3.146", "O -0.335 3.223 -1.018", "F 3.731 0.303 0.384", "O 1.669 1.540 1.520", "O 2.281 -0.878 -1.104", "O 1.455 4.108 1.040", "H 0.437 -3.340 2.516", "H -0.056 -4.296 0.340", "H 2.123 -3.355 0.783", "H -3.755 -1.329 -1.213", "H -2.736 0.812 -1.591", "H -1.713 -1.185 -2.458", "H -2.852 -1.970 3.707", "H -4.445 -2.848 2.118", "H -2.607 -4.225 2.864", "H 3.125 -0.225 -0.284", "H 0.880 3.206 -3.386", "H 0.920 1.400 -3.444", "H -0.616 2.283 -3.698", "H 0.816 3.987 0.310", "H 1.717 2.539 1.389", "H 1.515 -1.160 -0.538", "H 2.497 1.145 1.147", "H 1.893 -0.214 -1.699", "H 0.770 1.196 0.869", "H 2.221 4.548 0.637"], "intermediate 1": ["Si 0.477 -3.365 0.464", "O 0.287 -1.717 0.307", "Si -1.133 -0.843 0.661", "Si -2.666 -0.605 -1.105", "O -1.960 -2.263 1.250", "Si -2.830 -2.796 2.519", "H -1.180 -0.110 1.958", "O -0.241 0.799 0.217", "O 0.207 0.853 -1.149", "C 0.048 2.057 -1.723", "C 0.474 2.015 -3.160", "O -0.391 3.032 -1.141", "F 3.681 0.619 0.980", "O 1.534 1.857 1.679", "O 2.597 -0.716 -0.650", "O 1.295 4.243 0.797", "H 0.374 -3.811 1.872", "H -0.469 -4.120 -0.388", "H 1.857 -3.633 -0.010", "H -4.052 -0.660 -0.559", "H -2.573 0.637 -1.920", "H -2.536 -1.758 -2.042", "H -2.453 -2.083 3.770", "H -4.286 -2.592 2.292", "H -2.586 -4.250 2.707", "H 3.210 0.006 0.237", "H 1.109 2.888 -3.366", "H 1.002 1.086 -3.406", "H -0.432 2.095 -3.782", "H 0.694 4.024 0.054", "H 1.536 2.838 1.368", "H 1.729 -1.035 -0.276", "H 2.421 1.443 1.460", "H 2.345 -0.135 -1.388", "H 0.823 1.380 1.088", "H 2.087 4.623 0.384"], "saddle 2": ["Si -0.091 2.672 3.009", "O 0.555 1.768 1.795", "Si 0.107 1.355 0.237", "Si 1.019 2.710 -1.458", "O 1.249 0.046 0.125", "Si 2.417 -0.407 1.213", "H -1.243 2.186 0.252", "O -1.300 0.363 0.010", "O -1.098 -1.214 -0.273", "C -1.252 -1.971 0.796", "C -1.691 -1.365 2.093", "O -1.012 -3.173 0.653", "F -0.560 -0.391 -3.687", "O 0.616 -3.629 -1.509", "O 1.295 -1.278 -2.110", "O -2.364 0.615 -2.488", "H -1.465 2.211 3.327", "H 0.776 2.507 4.198", "H -0.140 4.107 2.631", "H 0.836 4.146 -1.099", "H 0.294 2.495 -2.742", "H 2.470 2.495 -1.729", "H 1.823 -0.885 2.483", "H 3.361 0.701 1.488", "H 3.155 -1.524 0.575", "H -2.107 0.580 -1.532", "H -0.896 -0.708 2.477", "H -2.586 -0.745 1.947", "H -1.884 -2.165 2.817", "H -3.176 0.089 -2.568", "H 1.366 -4.163 -1.202", "H 1.265 -0.745 -1.242", "H 1.031 -2.265 -1.871", "H 0.009 -3.542 -0.730", "H 0.586 -0.916 -2.717", "H -1.367 0.040 -3.169"], "the products' complex": ["Si -2.232 -1.025 -1.988", "O -1.153 -1.131 -0.751", "Si -0.744 -1.570 0.770", "Si -2.352 -2.998 1.683", "O 0.719 -2.290 0.707", "Si 1.965 -2.854 -0.214", "H 0.255 0.231 1.784", "O -0.628 -0.229 1.715", "O 0.285 1.908 -1.435", "C 1.081 1.021 -1.742", "C 1.216 0.475 -3.132", "O 1.904 0.464 -0.875", "F -1.272 3.986 1.908", "O -1.597 2.062 0.531", "O 1.684 1.105 1.666", "O 1.400 3.677 2.346", "H -2.478 0.400 -2.301", "H -1.665 -1.705 -3.176", "H -3.504 -1.681 -1.596", "H -1.920 -3.470 3.024", "H -3.655 -2.295 1.820", "H -2.542 -4.178 0.798", "H 3.213 -2.163 0.181", "H 2.108 -4.307 0.046", "H 1.689 -2.636 -1.652", "H 2.432 0.746 2.170", "H 1.064 -0.615 -3.109", "H 0.490 0.946 -3.804", "H 2.240 0.653 -3.497", "H 0.449 3.881 2.208", "H -1.405 1.246 1.050", "H 1.606 2.068 1.923", "H -1.423 3.143 1.308", "H 1.796 0.816 0.063", "H -0.900 2.057 -0.169", "H 1.875 4.266 1.740"]}, "run_times": ["search by a learned potential (OrbMol-v2) plus a model of solvation (36 atoms): 1,597 s on 32 vCPUs (AMD EPYC).", "convergence of saddles, with the descents to their ends, by B3LYP-D4 in C-PCM water, in PySCF, 3 runs (36 atoms): 1,374 to 1,964 s each on 16 vCPUs (AMD EPYC, Intel Xeon).", "relaxation of the lowest candidates by B3LYP-D4 in C-PCM water, in PySCF, 3 runs (36 atoms): 768 to 1,459 s each on 16 vCPUs (AMD EPYC, Intel Xeon).", "vibrations by B3LYP-D4 in C-PCM water, in PySCF, 5 runs (36 atoms): 1,306 to 2,771 s each on 32 vCPUs (AMD EPYC, Intel Xeon).", "def2-TZVPD single points in PySCF, in four functionals in SMD water, and in ωB97M-V also in C-PCM and a vacuum, 6 runs (36 atoms): 1,057 to 1,908 s each on 8 vCPUs (AMD EPYC).", "search by a learned potential (OrbMol-v2) plus a model of solvation, 3 runs (16 to 20 atoms): 148 to 1,059 s each on 16 vCPUs (AMD EPYC).", "relaxation of the lowest candidates by B3LYP-D4 in C-PCM water, in PySCF, 4 runs (8 to 20 atoms): 30 to 468 s each on 4 vCPUs (AMD EPYC).", "vibrations by B3LYP-D4 in C-PCM water, in PySCF, 3 runs (16 to 20 atoms): 169 to 291 s each on 16 vCPUs (AMD EPYC).", "search by a learned potential (OrbMol-v2) plus a model of solvation, 2 runs (8 to 9 atoms): 22 to 279 s each on 4 vCPUs (AMD EPYC).", "vibrations by B3LYP-D4 in C-PCM water, in PySCF, 2 runs (8 to 9 atoms): 50 to 58 s each on 4 vCPUs (AMD EPYC).", "relaxation of the lowest candidates by B3LYP-D4 in C-PCM water, in PySCF (17 atoms): 199 s on 8 vCPUs (AMD EPYC).", "def2-TZVPD single points in PySCF, in four functionals in SMD water, and in ωB97M-V also in C-PCM and a vacuum, 5 runs (8 to 20 atoms): 44 to 372 s each on 4 vCPUs (AMD EPYC)."]}